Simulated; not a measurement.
{"formula": "Cr23C6", "space_group": "Fm-3m", "property": "relaxed structure and ground state", "method": {"name": "AM05", "program": "VASP 6.6.1", "in_general": "The crystal is relaxed with density functional theory in VASP, a plane-wave PAW code, using AM05, a GGA functional, with spin. DFT starts from a learned potential's guess (PET-MAD or PET-OMat) where that lies near the starting structure, and from the starting structure too where the guess goes far. A few collinear magnetic orders are tried wherever a moment survives, and the relaxation keeps the starting symmetry unless such an order lowers it. All this is at 0 K, for perfectly ordered crystals, without zero-point energy, spin–orbit coupling, a Hubbard U or long-range dispersion forces. VASP gives the energies, forces and stresses, and our own optimiser moves the atoms and the cell, with the stress corrected for the finite cutoff."}, "values": {"volume_Å3_per_atom": 9.75, "density_g_per_cm3": 7.44, "band_gap_eV": 0.0, "magnetic_order": "none"}, "structure": {"cell": {"a": 10.42}, "sites": [["Cr", "4a", 0, 0, 0], ["Cr", "8c", 0.25, 0.25, 0.25], ["Cr", "32f", 0.3813, 0.3813, 0.3813], ["Cr", "48h", 0, 0.1699, 0.1699], ["C", "24e", 0.2761, 0, 0]], "relaxed_in": "AM05", "starting_structure": "a measured one from the Crystallography Open Database", "before_relaxation": {"space_group": "Fm-3m", "cell": {"a": 10.65}, "sites": [["Cr", "4a", 0, 0, 0], ["Cr", "8c", 0.25, 0.25, 0.25], ["Cr", "32f", 0.3809, 0.3809, 0.3809], ["Cr", "48h", 0, 0.1699, 0.1699], ["C", "24e", 0.2765, 0, 0]]}}, "measured": ["Measured at an unlisted temperature: a = 10.650 Å (Bowman et al., Acta Crystallographica B 28, 3102, 1972; COD 2107332). The relaxed volume is 6.3% smaller. In the measured cell, the relaxed fractional coordinates put every atom within 0.01 Å of its measured place."], "notes_on_the_results": {"notes": ["Relaxed Cr₂₃C₆: space group Fm-3m, 29 atoms in the primitive cell, 9.75 Å³ per atom, 7.44 g/cm³", "Neighbours: Cr1 has 12 Cr at 2.50 Å. Cr2 has 16 Cr (4 at 2.37 and 12 at 2.86 Å). Cr3 has 3 C at 2.06 Å and 10 Cr (1 at 2.37, 3 at 2.47 and 6 at 2.58 Å). Cr4 has 2 C at 2.09 Å (154° apart) and 12 Cr at 2.36 to 2.86 Å. C has 8 Cr (4 at 2.06 and 4 at 2.09 Å) [CCr₈ square antiprism].", "Elemental C couldn't be calculated in AM05, so there is no formation energy.", "Magnetism: no moments. No lower state came from starting with parallel or opposed spins.", "Band gap (AM05): none, so it is a metal. The density of states at the Fermi level, averaged over about 0.1 eV, is 0.66 per eV per atom."]}, "run_times": {"this_calculation": ["The learned potential PET-OMat, first guess at the structure, which DFT may not use (29 atoms): 7 s on 4 vCPUs (Intel Xeon).", "VASP, AM05 single point, 16 runs: from 1.8 min (29 atoms, 108 k-points, light settings) to 34 min (58 atoms, 54 k-points, spin-polarised, light settings) on 32 vCPUs, summing to 2.3 h.", "The learned potential PET-OMat, finite-difference Hessian to precondition DFT's relaxation, 3 runs (29 atoms): 9 to 15 s each on 4 vCPUs (AMD EPYC), summing to 36 s.", "VASP, AM05 relaxation, 3 runs (29 atoms, 4×4×4 k-mesh): from 7.3 min (4 steps) to 28 min (spin-polarised, 6 steps) on 32 vCPUs (AMD EPYC), summing to 61 min.", "VASP, AM05 single point with band energies (29 atoms, 6×6×6 k-mesh, bands at 32 k-points): 7.9 min on 32 vCPUs (Intel Xeon).", "Together these used 109 vCPU-hours."]}}